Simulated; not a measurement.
{"formula": "Mg2TaNb3N6", "space_group": "C2/m", "property": "plasma frequency and Fermi velocity", "method": {"name": "r²SCAN", "program": "The DFT code and BoltzTraP2 26.3.1", "known_error": "In our tests on 28 metals, its plasma frequencies missed the measured ones by 13% in the median and were mostly too high, most of all in the magnets Fe and FeSn, at 1.7 and 2.6 times the measured."}, "notes": ["BoltzTraP2 interpolated the bands from 1241 irreducible k-points. The sums over the Fermi surface are at 300 K, without spin–orbit coupling. The plasma frequency is Drude's, unscreened. All electrons are taken to have one mean free path λ, which isn't calculated. Correlations that make electrons heavier are left out."], "values": {"plasma_frequency_eV": 1.83, "rms_fermi_velocity_1e5_m_per_s": 3.75, "resistivity_times_mean_free_path_1e-16_ohm_m2": 60.7, "lowest_plasma_frequency_eV": 1.4, "highest_plasma_frequency_eV": 2.48, "resistivity_times_mean_free_path_along_best_axis_1e-16_ohm_m2": 37.1, "resistivity_times_mean_free_path_along_worst_axis_1e-16_ohm_m2": 94.7}, "structure": {"cell": {"a": 5.286, "b": 9.179, "c": 5.423, "beta": 108.66}, "sites": [["Mg", "4g", 0, 0.3349, 0], ["Ta", "2a", 0, 0, 0], ["Nb", "2d", 0, 0.5, 0.5], ["Nb", "4h", 0, 0.1839, 0.5], ["N", "4i", 0.2461, 0, 0.744], ["N", "8j", 0.2451, 0.1642, 0.2323]], "relaxed_in": "r²SCAN", "starting_structure": "a calculated one from the Alexandria database"}, "ground_state": {"method": "r²SCAN", "program": "dft", "energy_above_hull_meV_per_atom": 106, "magnetic_order": "none"}, "notes_on_the_results": {"notes": ["The plasma frequency is 2.48 eV along a, 1.40 normal to the ab plane and 1.40 along b, with a root mean square of 1.83. On their own k-mesh, these sums have 0.095 states per eV and atom at the Fermi level.", "The resistivity times λ is 37.1 × 10⁻¹⁶ Ω m² at 4° from a, 84.0 along b and 94.7 at 4° from the normal to the ab plane, with a harmonic mean of 60.7."]}, "run_times": {"this_property": ["r²SCAN single point with band energies, 5 runs (12 atoms, 420 k-points): from 10 s (bands at 165 k-points) to 23 s (bands at 1,241 k-points) on 16 vCPUs (AMD EPYC), summing to 71 s.", "BoltzTraP2, band interpolation and Boltzmann transport, 3 runs (12 atoms, 5 bands): from 3 s (165 irreducible k-points) to 7 s (1,241 irreducible k-points) on 4 vCPUs (AMD EPYC), summing to 14 s.", "Together these used 20 vCPU-minutes."]}}